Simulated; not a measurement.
{"formula": "LaZnPO", "space_group": "P4/nmm", "property": "spin–orbit splittings at the band edges", "method": {"name": "r²SCAN with spin–orbit coupling", "program": "dft", "known_error": "In our tests on 11 semiconductors with no atom heavier than tellurium, r²SCAN's split-off energies were typically 5% under the measured ones (in Carrier and Wei, arXiv:cond-mat/0403409), while its gaps are usually too narrow, and its spin splittings have had only one test against measurement (Sakano et al., arXiv:1205.3005)."}, "notes": ["The bands, and so the gap, were made self-consistent with spin–orbit coupling, with no atom moved.", "The crystal has an inversion, which with time reversal keeps every level twofold, so no band's spins are split."], "values": {"r²SCAN_gap_without_the_coupling_eV": 0.91, "r²SCAN_gap_with_the_coupling_eV": 0.88, "valence_top_at": "Γ", "conduction_bottom_at": "Γ", "valence_spin_splitting_meV": 0, "valence_spin_splitting_coefficient_α_eV_Å": 0, "conduction_spin_splitting_meV": 0, "conduction_spin_splitting_coefficient_α_eV_Å": 0}, "measured": ["Measured: band gap 1.5 eV (approximate)."], "structure": {"origin_choice": 2, "cell": {"a": 4.028, "c": 8.942}, "sites": [["La", "2c", 0.25, 0.25, 0.3608], ["Zn", "2a", 0.75, 0.25, 0], ["P", "2c", 0.25, 0.25, 0.8388], ["O", "2b", 0.75, 0.25, 0.5]], "relaxed_in": "r²SCAN", "starting_structure": "a calculated one from the Materials Project"}, "ground_state": {"method": "r²SCAN", "program": "dft", "energy_above_hull_meV_per_atom": 0, "magnetic_order": "none"}, "notes_on_the_results": {"notes": ["Without the coupling, the valence edge at Γ has three levels within 271 meV. With it, the second pair of levels there lies 57 meV lower than the first, and the third 306 meV lower. The closest fit to one threefold level has a split-off energy of 78 meV. That doesn't count as a value, since unrelated levels can fit an energy so far under their spread by chance.", "Without the coupling, the conduction edge isn't a threefold level that lies clear of the other bands, so it gets no split-off energy.", "The remaining notes are on the crystal's structure and ground state.", "At its size, the gap in r²SCAN is typically 20 to 40% too narrow, by our tests, and can be under half the real one."]}, "run_times": {"this_property": ["r²SCAN+SOC single point with band energies (8 atoms, 100 k-points, with a search for the band edges): 36 s on 16 vCPUs (AMD EPYC)."]}}